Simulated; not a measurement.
{"formula": "(NH4)2PaF7", "space_group": "P2_1/c", "property": "band gap under pressure", "method": {"name": "r²SCAN+rVV10, from cells of slightly less and more volume with the shape and atoms relaxed, at 0 K", "program": "dft", "known_error": "In our tests of r²SCAN on nine mostly stiff crystals without moments, the gap's dE/d ln V was on average 1.0 eV from the measured one and its dE/dP 7 meV per GPa, though a soft crystal's error per GPa can be many times that."}, "notes": ["Its molecules, chains or layers are only weakly bound to one another, so the modulus, and any slope per GPa, is rough.", "The slopes leave out spin–orbit coupling, which can change them.", "The remaining notes are on the crystal's structure and ground state.", "Few compounds of Pa have been made, so a missing competing phase is likelier than usual.", "Where empty 5f levels set the gap, that in r²SCAN+rVV10 can be far narrower than a hybrid functional's, and we haven't tested it against measurement.", "With spin–orbit coupling a gap in r²SCAN+rVV10 is usually too narrow, so it needn't be nearer the real one than the gap without."], "caution": "Some of these results are doubtful; see the notes after them.", "values": {"gap_slope_with_pressure_meV_per_GPa": 10.5, "gap_slope_with_log_volume_eV": -0.4, "least_direct_gap_slope_with_log_volume_eV": -0.5, "hydrostatic_bulk_modulus_GPa": 38.5}, "structure": {"cell": {"a": 8.069, "b": 6.838, "c": 11.717, "beta": 90.36}, "sites": [["N", "4e", 0.0567, 0.0356, 0.3283], ["N", "4e", 0.4355, 0.5162, 0.1698], ["H", "4e", 0.0287, 0.5578, 0.1085], ["H", "4e", -0.0012, 0.0504, 0.2508], ["H", "4e", 0.1082, 0.6015, 0.8342], ["H", "4e", 0.1489, 0.1384, 0.336], ["H", "4e", 0.3491, 0.5937, 0.2157], ["H", "4e", 0.3756, 0.0918, 0.6252], ["H", "4e", 0.5203, 0.0422, 0.7262], ["H", "4e", 0.4951, 0.6105, 0.1164], ["Pa", "4e", 0.2473, 0.5246, 0.4951], ["F", "4e", 0.0001, 0.5781, 0.5943], ["F", "4e", 0.1856, 0.2461, 0.0783], ["F", "4e", 0.2016, 0.6652, 0.019], ["F", "4e", 0.2065, 0.6638, 0.3246], ["F", "4e", 0.3156, 0.1923, 0.8657], ["F", "4e", 0.3284, 0.5786, 0.6673], ["F", "4e", 0.4911, 0.6647, 0.4551]], "relaxed_in": "r²SCAN+rVV10", "starting_structure": "a measured one from the Crystallography Open Database"}, "ground_state": {"method": "r²SCAN+rVV10", "program": "dft", "energy_above_hull_meV_per_atom": 0, "band_gap_eV": 4.64, "band_gap_with_spin_orbit_eV": 4.3, "magnetic_order": "none"}, "notes_on_the_results": {"notes": ["With 2% less and more volume (steps of 0.02 in ln V), and the shape and atoms relaxed, the pressure changes by +0.82 and −0.72 GPa, which is a bulk modulus of 38.5 GPa. Each 1% of volume changes a by 0.21%, b by 0.29% and c by 0.50%, and the angles too.", "The r²SCAN+rVV10 gap changes by +10 meV when squeezed and by −6 meV when stretched, so dE/d ln V is −0.40 eV and dE/dP is 10.5 meV per GPa.", "The least direct gap changes by +12 meV when squeezed and by −8 meV when stretched, so its dE/d ln V is −0.50 eV and its dE/dP is 13.1 meV per GPa.", "A slope of under 1 eV in the volume is within the method's error, so even its sign is unsure.", "The remaining notes are on the crystal's structure and ground state.", "The ground state's band edges weren't searched for again with spin–orbit coupling, so its gap with that may be too wide."]}, "run_times": {"this_property": ["r²SCAN+rVV10 relaxation in a fixed cell, 9 runs (72 atoms, 72 k-points): from 25 s (1 step) to 64 s (5 steps) on 16 vCPUs (AMD EPYC), summing to 7.4 min.", "r²SCAN+rVV10 single point with band energies, 3 runs (72 atoms, 18 k-points, bands at 40 k-points): 15 to 19 s each on 16 vCPUs (AMD EPYC), summing to 52 s.", "Together these used 2.2 vCPU-hours."]}}